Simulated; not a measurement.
{"formula": "YAlGeO5", "space_group": "Pbam", "property": "Seebeck coefficient against doping and temperature", "of": {"carriers": "electrons"}, "method": {"name": "Boltzmann equation at a constant relaxation time, on r²SCAN's bands with spin–orbit coupling", "program": "The DFT code and BoltzTraP2 26.3.1", "known_error": "In our only tests with gaps over 1 eV in r²SCAN, on three oxides and TiCoSb, whose gaps reach 2.2 eV, it fell short of all 14 measured coefficients, typically by a third. Our checks add no k-points between the lines that a note describes, so a value can occasionally be off by several times what they show, above all where many bands cross near an edge, as in a supercell."}, "notes": ["Each mass is that of one parabolic band with as many electrons and the same conductivity or Seebeck coefficient.", "The values without an axis are for grains of all orientations side by side.", "While one sign of carrier conducts, the coefficient depends on how the relaxation time changes with energy, and not on its length. The second set of values has scattering in proportion to the density of states, which in doped crystals missed measurements by more, nearly always falling short, and sometimes had the wrong sign.", "The highest power factor is sought among the dopings of 10¹⁷ to 10²¹ per cm³ that give the coefficient the carriers' own sign, and leave the Fermi level within 0.5 eV of the gap.", "Doping only moves the Fermi level in the static crystal's bands, which is crude at 10²¹ per cm³. Phonon drag and polarons are left out, and whether the crystal can be so doped or so heated isn't calculated.", "The remaining notes are on the crystal's structure and ground state.", "The gap in r²SCAN is typically 20 to 30% too narrow, by our tests."], "caution": "Some of these results are doubtful; see the notes after them.", "structure": {"cell": {"a": 7.242, "b": 8.335, "c": 5.611}, "sites": [["Y", "4g", 0.1427, 0.3261, 0], ["Al", "4e", 0, 0, 0.2497], ["Ge", "4h", 0.1194, 0.6441, 0.5], ["O", "4f", 0, 0.5, 0.2861], ["O", "4g", 0.1614, 0.0534, 0], ["O", "4h", 0.1542, 0.0693, 0.5], ["O", "8i", 0.1058, 0.7875, 0.2545]], "relaxed_in": "r²SCAN", "starting_structure": "a calculated one from the Materials Project"}, "values": {"net_doping_per_cm3": [1e+18, 1e+19, 1e+20, 1e+21], "seebeck_coefficient_microvolt_per_K": {"300 K": [-404, -214, -70, null], "600 K": [-496, -301, -127, null], "900 K": [-552, -356, -173, -66]}, "seebeck_coefficient_with_scattering_by_density_of_states_microvolt_per_K": {"300 K": [-357, -169, -39, null], "600 K": [-443, -248, -80, null], "900 K": [-493, -296, -114, 19]}, "seebeck_coefficient_by_axis_microvolt_per_K": {"a": {"300 K": [-404, -214, -70, null], "600 K": [-496, -301, -127, null], "900 K": [-552, -355, -172, -54]}, "b": {"300 K": [-404, -213, -69, null], "600 K": [-495, -299, -125, null], "900 K": [-549, -353, -169, -56]}, "c": {"300 K": [-405, -214, -70, null], "600 K": [-498, -302, -129, null], "900 K": [-556, -359, -178, -82]}}, "conductivity_over_relaxation_time_1e18_per_ohm_m_s": {"300 K": [0.054, 0.53, 4.9, null], "600 K": [0.05, 0.5, 4.6, null], "900 K": [0.046, 0.46, 4.2, 26]}, "conductivity_over_relaxation_time_by_axis_1e18_per_ohm_m_s": {"a": {"300 K": [0.05, 0.5, 4.5, null], "600 K": [0.047, 0.46, 4.3, null], "900 K": [0.043, 0.42, 3.9, 23]}, "b": {"300 K": [0.053, 0.53, 4.7, null], "600 K": [0.049, 0.49, 4.5, null], "900 K": [0.045, 0.44, 4.1, 23]}, "c": {"300 K": [0.058, 0.58, 5.3, null], "600 K": [0.055, 0.54, 5.1, null], "900 K": [0.051, 0.5, 4.7, 32]}}, "fermi_level_above_the_conduction_band_bottom_eV": {"300 K": [-0.06, 0.01, 0.14, null], "600 K": [-0.17, -0.04, 0.12, null], "900 K": [-0.31, -0.12, 0.09, 0.47]}, "conductivity_mass_in_electron_masses": {"300 K": [0.52, 0.53, 0.58, null], "600 K": [0.56, 0.57, 0.61, null], "900 K": [0.61, 0.62, 0.66, 1.1]}, "seebeck_mass_in_electron_masses": {"300 K": [0.5, 0.5, 0.52, null], "600 K": [0.51, 0.51, 0.52, null], "900 K": [0.53, 0.53, 0.54, 0.76]}, "highest_power_factor_over_relaxation_time_1e10_W_per_m_K2_s": {"300 K": 2.8, "600 K": 7.5, "900 K": 13}, "doping_at_that_power_factor_per_cm3": {"300 K": 3e+19, "600 K": 8e+19, "900 K": 2e+20}, "seebeck_coefficient_at_that_power_factor_microvolt_per_K": {"300 K": -136, "600 K": -139, "900 K": -142}, "gap_of_these_bands_eV": 4.83}, "ground_state": {"method": "r²SCAN", "program": "dft", "energy_above_hull_meV_per_atom": 0, "magnetic_order": "none"}, "notes_on_the_results": {"notes": ["The bands have a gap of 4.83 eV, against a gap of 4.83 eV without spin–orbit coupling.", "Within 0.3 eV of their bottom, the conduction bands have minima at Γ (one valley).", "The sums count the calculated bands' states within 1.2 eV of the band edges, with BoltzTraP2's limit on the Fermi function's argument (fd._FD_XMAX) set to 60. For the second set, our script finds the mean squared velocity at each energy in bins of 0.005 meV, on up to eight randomly shifted k-meshes.", "BoltzTraP2 interpolated the bands from 300 k-points that symmetry leaves distinct, and misses further points near the edges by about 1 meV. The crystal's lattice planes lie up to 8.3 Å apart, so each k-point near a band edge was put on a line of 12 across the zone, at right angles to those planes. As a check, the sums were repeated with lines of half as many, and with a Fourier series that is smoother from one line to the next, each time with other random shifts. That changes the given tables of Seebeck coefficients and conductivities by 3% or less, with a coefficient's size taken as at least 86 μV/K and at most 500.", "A null Seebeck coefficient at one doping is where the Fermi level would lie over 0.5 eV beyond the gap, which wasn't calculated."]}, "run_times": {"this_property": ["r²SCAN+SOC single point with band energies, 3 runs (32 atoms, 24 k-points): from 32 s (bands at 28 k-points) to 43 s (bands at 63 k-points) on 16 vCPUs (AMD EPYC), summing to 1.8 min.", "r²SCAN+SOC single point with band energies, 2 runs (32 atoms, 24 k-points): 3.2 min (bands at 106 k-points) and 4.5 min (bands at 107 k-points) on 16 vCPUs (Intel Xeon).", "BoltzTraP2, band interpolation and Boltzmann transport, 3 runs (32 atoms, 23 bands): from 23 s (300 irreducible k-points) to 28 s (210 irreducible k-points) on 4 vCPUs (AMD EPYC), summing to 77 s.", "BoltzTraP2, band interpolation and search for valleys (32 atoms, 23 bands, 93 irreducible k-points): 2 s on 4 vCPUs (AMD EPYC).", "Together these used 2.6 vCPU-hours."]}}